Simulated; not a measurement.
{"formula": "SrAg2Se2", "space_group": "I4/mmm", "property": "band gap under pressure", "method": {"name": "r²SCAN, from cells of slightly less and more volume with the shape and atoms relaxed, at 0 K", "program": "dft", "known_error": "In our tests of r²SCAN on nine mostly stiff crystals without moments, the gap's dE/d ln V was on average 1.0 eV from the measured one and its dE/dP 7 meV per GPa, though a soft crystal's error per GPa can be many times that."}, "notes": ["The remaining notes are on the crystal's structure and ground state.", "r²SCAN puts Cu's and Ag's filled d levels too high, so such a compound's gap is typically 0.6 to 1.1 eV too narrow, and can close."], "caution": "The crystal's structure or ground state is in some doubt; see the notes after the results.", "values": {"gap_slope_with_pressure_meV_per_GPa": 38.0, "gap_slope_with_log_volume_eV": -2.15, "least_direct_gap_slope_with_log_volume_eV": -2.76, "hydrostatic_bulk_modulus_GPa": 56.5}, "structure": {"cell": {"a": 4.061, "c": 14.306}, "sites": [["Ag", "4d", 0, 0.5, 0.25], ["Sr", "2a", 0, 0, 0], ["Se", "4e", 0, 0, 0.3837]], "relaxed_in": "r²SCAN", "starting_structure": "a calculated one from the Alexandria database"}, "ground_state": {"method": "r²SCAN", "program": "dft", "energy_above_hull_meV_per_atom": 75, "band_gap_eV": 0.87, "magnetic_order": "none"}, "notes_on_the_results": {"notes": ["With 2% less and more volume (steps of 0.02 in ln V), and the shape and atoms relaxed, the pressure changes by +1.19 and −1.07 GPa, which is a bulk modulus of 56.5 GPa. Each 1% of volume changes a by 0.35% and c by 0.30%.", "The r²SCAN gap changes by +43 meV when squeezed and by −42 meV when stretched, so dE/d ln V is −2.15 eV and dE/dP is 38.0 meV per GPa.", "The least direct gap changes by +56 meV when squeezed and by −55 meV when stretched, so its dE/d ln V is −2.76 eV and its dE/dP is 48.8 meV per GPa.", "The remaining notes are on the crystal's structure and ground state.", "Another structure of this formula, one from OQMD in space group P-3m1, lies 74 meV per atom below the crystal."]}, "run_times": {"this_property": ["r²SCAN relaxation in a fixed cell, 5 runs (5 atoms, 400 k-points): from 10 s (1 step) to 24 s (3 steps) on 4 vCPUs (Intel Xeon), summing to 81 s.", "r²SCAN single point with band energies, 3 runs (5 atoms, 243 k-points, bands at 41 k-points): 14 to 17 s each on 4 vCPUs (Intel Xeon), summing to 48 s.", "Together these used 8.6 vCPU-minutes."]}}